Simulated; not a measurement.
{"formula": "Hf4ZnC2As", "space_group": "P-6m2", "property": "plasma frequency and Fermi velocity", "method": {"name": "r²SCAN", "program": "The DFT code and BoltzTraP2 26.3.1", "known_error": "In our tests on 28 metals, its plasma frequencies missed the measured ones by 13% in the median and were mostly too high, most of all in the magnets Fe and FeSn, at 1.7 and 2.6 times the measured."}, "notes": ["BoltzTraP2 interpolated the bands from 132 irreducible k-points. The sums over the Fermi surface are at 300 K, without spin–orbit coupling. The plasma frequency is Drude's, unscreened. All electrons are taken to have one mean free path λ, which isn't calculated. Correlations that make electrons heavier are left out."], "values": {"plasma_frequency_eV": 4.2, "rms_fermi_velocity_1e5_m_per_s": 4.55, "resistivity_times_mean_free_path_1e-16_ohm_m2": 13.7, "lowest_plasma_frequency_eV": 1.9, "highest_plasma_frequency_eV": 4.96, "resistivity_times_mean_free_path_along_best_axis_1e-16_ohm_m2": 9.94, "resistivity_times_mean_free_path_along_worst_axis_1e-16_ohm_m2": 55.2}, "structure": {"cell": {"a": 3.347, "c": 13.235}, "sites": [["Hf", "2g", 0, 0, 0.3554], ["Hf", "2h", "1/3", "2/3", 0.1673], ["Zn", "1a", 0, 0, 0], ["C", "2i", "2/3", "1/3", 0.2616], ["As", "1d", "1/3", "2/3", 0.5]], "relaxed_in": "r²SCAN", "starting_structure": "a calculated one from the Open Quantum Materials Database"}, "ground_state": {"method": "r²SCAN", "program": "dft", "energy_above_hull_meV_per_atom": 99, "magnetic_order": "none"}, "notes_on_the_results": {"notes": ["The plasma frequency is 4.96 eV in the ab plane and 1.90 along c, with a root mean square of 4.20. On their own k-mesh, these sums have 0.52 states per eV and atom at the Fermi level.", "The resistivity times λ is 9.94 × 10⁻¹⁶ Ω m² in the ab plane and 55.2 along c, with a harmonic mean of 13.7."]}, "run_times": {"this_property": ["r²SCAN single point with band energies, 2 runs (8 atoms, 432 k-points): 29 s (bands at 72 k-points) and 40 s (bands at 132 k-points) on 4 vCPUs (AMD EPYC).", "r²SCAN single point with band energies (8 atoms, 432 k-points, bands at 320 k-points): 20 s on 16 vCPUs (AMD EPYC).", "BoltzTraP2, band interpolation and Boltzmann transport, 2 runs (8 atoms, 6 bands): 5 s (72 irreducible k-points) and 5 s (132 irreducible k-points) on 4 vCPUs (AMD EPYC).", "Together these used 11 vCPU-minutes."]}}